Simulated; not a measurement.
{"formula": "Fe2VS4", "space_group": "Cm", "property": "refractive index and optical absorption", "method": {"name": "r²SCAN by independent particles, moved to HSE06's gap, without excitons, local fields, phonons or spin–orbit coupling", "program": "dft", "known_error": "We have no test on magnets, and in our tests on 54 other crystals with direct gaps over 1.2 eV, it missed the refractive index measured below the gap by 3% on average."}, "notes": ["HSE06 can open a false gap in a magnetic chalcogenide, pnictide or intermetallic compound of V, Cr, Fe, Co or Ni that is really a metal, or make a real gap far too wide: in one of our tests three times the measured one.", "The onsets share the error of HSE06's gap. In our tests on 44 magnetic insulators of 3d metals, HSE06 missed the measured gap, mostly an edge of absorption, by 0.7 eV on average, and was usually too wide.", "The remaining notes are on the crystal's structure and ground state.", "r²SCAN's large moments can open a gap in a chalcogenide or pnictide of Fe, Co or Ni that is really a metal, as FeSe is, though a real gap may also be over twice as wide.", "r²SCAN can choose the wrong magnetic order, or give one to a crystal that really has none."], "caution": "Some of these results are doubtful; see the notes after them.", "structure": {"cell": {"a": 12.536, "b": 3.454, "c": 5.974, "beta": 116.49}, "sites": [["Fe", "2a", 0, 0, 0], ["Fe", "2a", 0.2631, 0, 0.3152], ["V", "2a", 0.5137, 0, 0.5993], ["S", "2a", 0.1422, 0, 0.8535], ["S", "2a", 0.3743, 0, 0.7607], ["S", "2a", 0.6235, 0, 0.3295], ["S", "2a", 0.8946, 0, 0.2851]], "relaxed_in": "r²SCAN", "starting_structure": "a calculated one from the Alexandria database"}, "values": {"refractive_index_at_long_wavelengths": 4.1, "electronic_permittivity": 16.8, "refractive_index_at_589_nm": 3.76, "refractive_index_at_589_nm_by_polarisation": {"nearly perpendicular to the bc plane": 3.13, "along b": 3.75, "at 4° from c": 4.41}, "birefringence_at_long_wavelengths": 0.519, "birefringence_at_589_nm": 1.286, "abbe_number": null, "onset_of_direct_absorption_at_1_per_μm_eV": 1.02, "onset_above_band_gap_eV": 0.01, "onset_of_direct_absorption_at_10_per_μm_eV": 1.25, "direct_absorption_at_589_nm_per_μm": 49, "efficiency_of_an_ideal_solar_cell_0.5_μm_thick_by_direct_absorption_percent": 31.1}, "ground_state": {"method": "r²SCAN", "program": "dft", "energy_above_hull_meV_per_atom": 47, "magnetic_order": "antiferromagnetic"}, "notes_on_the_results": {"notes": ["Every transition is moved up by 0.84 eV, which makes the least direct gap 1.01 eV, as in HSE06. That is also its band gap.", "The transition across r²SCAN's least direct gap is forbidden or nearly so: its Kane energy 2|p|²/m is under 0.01 eV. The first transition at that point whose mean Kane energy is 1 eV or more lies 2.55 eV higher.", "Some polarisation reaches 1 per μm at 1.01 eV, and at 1.16 eV all of them do, a spread of 0.15 eV. The first polarisation lies at 47° from c and the last at 21° from a, 89° apart.", "Up to 8 eV, the mean ε₂, smoothed by 0.1 eV, has a peak of 20 at 1.7 eV.", "Light of 589 nm lies above the direct gap, so the index there is the real part of a complex one, which we haven't tested and which can change fast with the wavelength. The mean index doesn't rise from 656 nm to 486, where it is 4.07 and 3.04, so it has no Abbe number.", "Sunlight (AM1.5G) offers 47.7 mA/cm² above the band gap of 1.01 eV, of which a film 500 nm thick on a mirror, with no reflection at its front, absorbs 46.9. With only the radiative loss of a perfect absorber with that gap, a film's efficiency would be 31.1%. That is as uncertain as the absorption near the edge.", "The shift exceeds the gap that it corrects, so the strength of the absorption near the edge is uncertain. Where that absorption is strong, the index is uncertain too, even at long wavelengths. In a magnet one shift for all transitions is crude, and those within an ion's own shell, which colour many such crystals, are missing.", "The remaining notes are on the crystal's structure and ground state.", "Against the structure on which the magnetic orders were first compared, the lowest one's relaxation strains the crystal by up to 1.9% and shifts atoms by up to 0.10 Å."]}, "run_times": {"this_property": ["HSE06 single point with band energies (14 atoms, 36 k-points, bands at 8 k-points, spin-polarised): 72 s on 16 vCPUs (AMD EPYC).", "r²SCAN single point with independent-particle optics (14 atoms, 480 k-points, 240-point k-mesh for the optics, 147 bands, k·p interpolation between the k-points, spin-polarised): 1.8 min on 16 vCPUs (AMD EPYC).", "r²SCAN single point with independent-particle optics (14 atoms, 480 k-points, 1 k-point for the optics, 47 empty bands, spin-polarised): 2.6 min on 16 vCPUs (AMD EPYC).", "Together these used 89 vCPU-minutes."]}}